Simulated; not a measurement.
{"formula": "TlPuSbO6", "space_group": "Cm", "property": "refractive index and optical absorption", "method": {"name": "r²SCAN by independent particles, moved to HSE06's gap, without excitons, local fields, phonons or spin–orbit coupling", "program": "dft", "known_error": "We have no test on magnets, and in our tests on 54 other crystals with direct gaps over 1.2 eV, it missed the refractive index measured below the gap by 3% on average."}, "notes": ["Spin–orbit coupling, which is left out, splits a partly filled f shell, and may change the gap and this spectrum markedly.", "The onsets share the error of HSE06's gap. We have no test on such magnets, and in our tests on four magnetic dioxides of actinides HSE06 missed the measured gap by 0.3 eV on average.", "Coordinates of k are in the reciprocal axes of the conventional cell.", "The remaining notes are on the crystal's structure and ground state.", "A partly filled 5f shell has several states in r²SCAN, and a calculation can end in one that is up to 0.1 eV per atom above the lowest, with another gap and another ranking of the magnetic orders. An order of the 5f electrons can distort a crystal far more here than it really does: in our tests it strained a cubic one by 3.5%.", "r²SCAN puts the filled 5f levels of plutonium too high and the empty ones too low, so the real gap may be much wider than r²SCAN's, as it was by 1.5 to 2 eV in our tests of three dioxides.", "With spin–orbit coupling a gap in r²SCAN is usually too narrow, so it needn't be nearer the real one than the gap without.", "r²SCAN can choose the wrong magnetic order, or give one to a crystal that really has none."], "caution": "The crystal's structure or ground state is in some doubt; see the notes after the results.", "values": {"refractive_index_at_long_wavelengths": 2.1, "electronic_permittivity": 4.42, "refractive_index_at_589_nm": 2.25, "refractive_index_at_589_nm_by_polarisation": {"at 61° from c": 2.19, "along b": 2.24, "at 25° from a": 2.32}, "birefringence_at_long_wavelengths": 0.091, "birefringence_at_589_nm": 0.126, "abbe_number": null, "onset_of_direct_absorption_at_1_per_μm_eV": 2.26, "onset_above_band_gap_eV": 0.25, "onset_of_direct_absorption_at_10_per_μm_eV": 3.49, "direct_absorption_at_589_nm_per_μm": 0, "efficiency_of_an_ideal_solar_cell_0.5_μm_thick_by_direct_absorption_percent": 13.3}, "structure": {"cell": {"a": 13.295, "b": 7.337, "c": 7.889, "beta": 125.81}, "sites": [["Tl", "2a", 0, 0, 0], ["Tl", "2a", 0.2203, 0, 0.7255], ["Pu", "2a", 0.5561, 0, 0.4277], ["Pu", "2a", 0.5592, 0, 0.9296], ["Sb", "4b", 0.308, 0.252, 0.428], ["O", "2a", 0.2409, 0, 0.3781], ["O", "2a", 0.4946, 0, 0.0926], ["O", "2a", 0.6194, 0, 0.7625], ["O", "2a", 0.8743, 0, 0.499], ["O", "4b", 0.1774, 0.3111, 0.481], ["O", "4b", 0.1873, 0.2953, 0.1314], ["O", "4b", 0.4194, 0.1957, 0.727], ["O", "4b", 0.4371, 0.1883, 0.3797]], "relaxed_in": "r²SCAN", "starting_structure": "a calculated one from the Alexandria database"}, "ground_state": {"method": "r²SCAN", "program": "dft", "energy_above_hull_meV_per_atom": 135, "magnetic_order": "ferromagnetic"}, "notes_on_the_results": {"notes": ["Every transition is moved up by 1.44 eV, which makes the least direct gap 2.11 eV, as in HSE06. The band gap in HSE06 is 2.01 eV, and without phonons nothing is absorbed between the two.", "The transition across r²SCAN's least direct gap, at the zone-boundary point k = (1, 0, 0), is forbidden or nearly so: its Kane energy 2|p|²/m is under 0.01 eV. No transition at that point up to 3.0 eV higher has a mean Kane energy of 1 eV.", "Some polarisation reaches 1 per μm at 2.24 eV, and at 2.36 eV all of them do, a spread of 0.12 eV. The first polarisation lies nearly perpendicular to the ab plane and the last at 51° from a, 42° apart.", "Up to 9 eV, the mean ε₂, smoothed by 0.1 eV, has peaks of 0.60 at 2.4 eV and 4.5 at 8.2 eV.", "The mean index rises by 0.0195 from 656 to 486 nm, for an Abbe number of 64.2, which doesn't count, since the crystal absorbs at or near those wavelengths.", "Sunlight (AM1.5G) offers 14.4 mA/cm² above the band gap of 2.01 eV, of which a film 500 nm thick on a mirror, with no reflection at its front, absorbs 8.5 by direct transitions. With only the radiative loss of a perfect absorber with that gap, a film's efficiency would be 13.3%. That is as uncertain as the absorption near the edge.", "The shift exceeds the gap that it corrects, so the strength of the absorption near the edge is uncertain. Where that absorption is strong, the index is uncertain too, even at long wavelengths. In a magnet one shift for all transitions is crude, and those within an ion's own shell, which colour many such crystals, are missing. With Tl and Pu, spin–orbit coupling could lower the edge by anything from almost nothing to about 1.2 eV, and no value from this spectrum is corrected for that. If p, d or f levels of Tl, Pu and Sb form a band edge, spin–orbit coupling mixes them, which can brighten a weak or forbidden transition, though not one that parity forbids, and can shrink the spread between polarisations. r²SCAN misplaces the f levels of Pu, so the transitions from or to them are unreliable.", "The remaining notes are on the crystal's structure and ground state.", "The crystal's relaxation began in space group Imma with 18 atoms in the primitive cell, and didn't keep that symmetry.", "The ground state's moments on plutonium are the spins alone, without the orbital moments that spin–orbit coupling brings. The real moments on plutonium, and their order, may be quite different, or they may vanish."]}, "run_times": {"this_property": ["HSE06 single point with band energies, 2 runs (18 atoms, 3×3×3 k-mesh, bands at 7 k-points, spin-polarised): 6.9 to 8.6 min each on 16 vCPUs (Intel Xeon).", "PBEsol+U single point, 2 runs (18 atoms, 2×2×2 k-mesh, spin-polarised): 21 to 29 s each on 4 vCPUs (Intel Xeon).", "PBEsol+U search for the lowest filling of the orbitals (18 atoms, 2×2×2 k-mesh, spin-polarised, light settings): 2.1 min on 4 vCPUs (Intel Xeon).", "r²SCAN single point with independent-particle optics, 2 runs (18 atoms, 5×5×5 k-mesh, spin-polarised): 2.9 min (1 k-point for the optics, 49 empty bands) and 20 min (87 empty bands, k·p interpolation between the k-points) on 16 vCPUs (Intel Xeon).", "Together these used 10 vCPU-hours."]}}